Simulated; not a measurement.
{"formula": "Ti2Se", "space_group": "Pnma", "property": "lattice thermal conductivity", "of": {"temperature_K": 300}, "method": {"name": "the phonons' Boltzmann equation with three-phonon, four-phonon and isotope scattering but none by electrons, and wave-like tunnelling between branches, on forces from r²SCAN", "program": "The DFT code, phono3py 4.13 and FourPhonon 1.3, with our own scripts for the force constants", "known_error": "In our test on six metals, against the lattice's part in published calculations that have the electrons' scattering, three came within 15% and three were about 2 to 4 times too high, and four carbides and nitrides that we checked for their high values were 4 to 9 times too high."}, "notes": ["The conductivity is a mean over directions, for the perfect lattice as it is at 0 K, whether or not that survives to this temperature.", "The force constants were fitted to the forces in 40 randomly displaced supercells, without the long-range forces of Born charges, which need a gap.", "In r²SCAN the crystal has no gap, or one of under 0.1 eV. Heat that electrons carry, which is most of a good metal's, is left out, and so is their scattering of phonons. In our test, InAs, InSb and black phosphorus, whose calculated gaps are under 0.1 eV, came within 13% of their measured conductivities. Cu, TiC and θ-TaN came within 15% of the lattice's part in published calculations that have that scattering, but W was 4 times as high. Al was about 2 to 3.5 times as high as published even without it. TiN, HfN, TaC and NbC, which were checked for their high values, were 4 to 9 times as high as published lattice parts.", "The strongest bonds set the cubic forces' share, which says little of a loosely held atom.", "The carriers' medians are weighted by the heat that each mode carries, and that of the free path needn't be the product of the other two. These medians follow whichever modes still carry the heat, so more scattering can raise them.", "Branches are counted from the lowest at each wavevector.", "The phonons' mesh has 165 wavevectors, and a listed mode's share of the heat is that of all its equivalent wavevectors together. The modes nearest Γ also stand for the longer waves that the mesh misses, so their shares, and those of the lowest frequencies, depend on the mesh.", "Tunnelling between branches is in the conductivity, and is left out of the shares of the heat and of the medians.", "An element's sites are numbered in the order in which the structure lists them.", "The heat capacity and the diffusivity too are the vibrations' alone.", "The supercells' electrons are smeared by 0.2 eV, which weakens any anomaly that comes from the Fermi surface.", "Wavevectors q are in the reciprocal axes of the conventional cell.", "The remaining notes are on the crystal's structure and ground state.", "A real form can lie above another if it is made at high pressure or temperature. DFT can also misrank two forms, as r²SCAN puts rutile above anatase, and hcp Co above bcc."], "values": {"conductivity_W_per_m_K": 7.9, "conductivity_by_axis_W_per_m_K": {"a": 5.5, "b": 11, "c": 7.2}, "isotopically_pure_conductivity_W_per_m_K": 8.3, "conductivity_in_100_nm_grains_W_per_m_K": 5.2, "conductivity_by_axis_within_one_100_nm_grain_W_per_m_K": {"a": 3.5, "b": 7.5, "c": 4.5}, "frequency_below_which_heat_is_carried_in_100_nm_grains_cm-1": {"50%": 93, "90%": 174}, "percent_of_heat_by_the_lowest_three_branches_in_100_nm_grains": 35, "lattice_thermal_diffusivity_mm2_per_s": 3.4, "isochoric_heat_capacity_MJ_per_m3_K": 2.33, "heat_carriers": {"median_free_path_nm": 43, "median_speed_km_per_s": 3.2, "median_lifetime_ps": 13, "percent_of_heat_capacity_that_carries_half_the_heat": 1.1}, "frequency_below_which_heat_is_carried_cm-1": {"50%": 73, "90%": 157}, "percent_of_heat_by_frequency_cm-1": {"0 to 40": 14, "40 to 60": 23, "60 to 80": 15, "80 to 100": 16, "100 to 120": 11, "120 to 140": 6, "140 to 160": 5, "160 to 180": 4, "180 to 200": 2, "over 200": 4}, "percent_of_heat_by_branch": {"1": 17, "2": 13, "3": 17, "4": 5, "5": 11, "6": 3, "7 to 108": 34}, "modes_that_carry_the_most_heat": [{"branch": 3, "at": "q = (0, 1/11, 0)", "equivalent_wavevectors": 2, "frequency_cm-1": 51, "speed_km_per_s": 5.7, "lifetime_ps": 49, "percent_of_heat": 4.2}, {"branch": 5, "at": "q = (1/3, 0, 1/5)", "equivalent_wavevectors": 4, "frequency_cm-1": 58, "speed_km_per_s": 5.9, "lifetime_ps": 27, "percent_of_heat": 3.3}, {"branch": 5, "at": "q = (1/3, 1/11, 1/5)", "equivalent_wavevectors": 8, "frequency_cm-1": 80, "speed_km_per_s": 5.6, "lifetime_ps": 15, "percent_of_heat": 3.1}, {"branch": 3, "at": "q = (0, 0, 1/5)", "equivalent_wavevectors": 2, "frequency_cm-1": 43, "speed_km_per_s": 6.0, "lifetime_ps": 41, "percent_of_heat": 3.0}, {"branch": 5, "at": "q = (1/3, 1/11, 0)", "equivalent_wavevectors": 4, "frequency_cm-1": 67, "speed_km_per_s": 5.9, "lifetime_ps": 18, "percent_of_heat": 2.5}, {"branch": 3, "at": "q = (1/3, 0, 0)", "equivalent_wavevectors": 2, "frequency_cm-1": 38, "speed_km_per_s": 5.9, "lifetime_ps": 39, "percent_of_heat": 2.4}, {"branch": 3, "at": "q = (0, 1/11, 1/5)", "equivalent_wavevectors": 4, "frequency_cm-1": 70, "speed_km_per_s": 5.6, "lifetime_ps": 18, "percent_of_heat": 2.3}, {"branch": 1, "at": "q = (1/3, 1/11, 1/5)", "equivalent_wavevectors": 8, "frequency_cm-1": 42, "speed_km_per_s": 3.1, "lifetime_ps": 33, "percent_of_heat": 2.2}], "heat_capacity_weighted_anharmonic_linewidth_percent_of_frequency": 0.45, "cubic_forces_at_classical_thermal_displacements_percent_of_harmonic": 15, "four_phonon_percent_of_heat_carrying_phonons_scattering": 3, "tunnelling_percent_of_conductivity": 4}, "structure": {"cell": {"a": 17.785, "b": 3.46, "c": 9.491}, "sites": [["Ti", "4c", 0.0132, 0.25, 0.1106], ["Ti", "4c", 0.1068, 0.25, 0.8477], ["Ti", "4c", 0.1595, 0.25, 0.5389], ["Ti", "4c", 0.2724, 0.25, 0.2522], ["Ti", "4c", 0.3547, 0.25, 0.5802], ["Ti", "4c", 0.4688, 0.25, 0.888], ["Se", "4c", 0.1278, 0.25, 0.2796], ["Se", "4c", 0.2383, 0.25, 0.9672], ["Se", "4c", 0.4251, 0.25, 0.1593]], "relaxed_in": "r²SCAN", "starting_structure": "a calculated one from the Materials Project"}, "ground_state": {"method": "r²SCAN", "program": "dft", "energy_above_hull_meV_per_atom": 6, "magnetic_order": "none"}, "notes_on_the_results": {"notes": ["The conductivity would be 4% higher without four-phonon scattering, and 1% lower in the relaxation-time approximation.", "Our own correction for the longest sound waves, which phono3py's mesh samples poorly, gives 14% of the conductivity.", "The grains' walls are taken to scatter every phonon. The conductivity in grains includes 0.35 W/(m K) of tunnelling, which was calculated again with the walls' scattering added to the modes' widths. The values by axis within one grain include tunnelling.", "Tunnelling isn't calculated again for the mean values without four-phonon scattering and with one isotope of each element, but is held at 0.34 W/(m K).", "By the fitted force constants, the lowest optical mode at Γ is 62 cm⁻¹, moving the atoms mostly along c, with 60% of its kinetic energy on Ti (16% on Ti6 and 15% on Ti1) and 40% on Se (24% on Se3 and 14% on Se1); and the lowest mode of the waves that double the cell, at q = (1/2, 0, 0), is 33 cm⁻¹, moving the atoms mostly along c, with 55% of its kinetic energy on Ti and 45% on Se (15% on Se3 and 15% on Se1). Under 40 cm⁻¹ the fit can be off by tens of cm⁻¹, and can hide a weak instability. A mode can be low because its atoms are heavy, so these shares needn't show which atom is held most loosely.", "A separate calculation of its harmonic spectrum, by frozen waves, found no imaginary mode at its own wavevectors.", "The remaining notes are on the crystal's structure and ground state.", "The crystal lies 6 meV per atom above another structure of this formula, a measured one (COD 8103791) in space group Pnnm."]}, "run_times": {"this_property": ["Drawing of randomly displaced supercells: 3 s on 4 vCPUs (AMD EPYC).", "r²SCAN single point, 44 runs: from 2.2 min (108 atoms, 18 k-points) to 5.2 min (144 atoms, 12 k-points) on 16 vCPUs, summing to 2.5 h.", "phono3py and FourPhonon, phonon Boltzmann transport with three-phonon scattering and randomly sampled four-phonon processes, after a fit of force constants to given forces (36 atoms, 165 three-phonon q-points): 7.2 min on 16 vCPUs (AMD EPYC).", "Together these used 43 vCPU-hours."]}}